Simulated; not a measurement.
{"formula": "AuF", "space_group": "I4_1/amd", "property": "Mössbauer parameters", "of": {"nucleus": "197Au"}, "method": {"name": "r²SCAN", "program": "dft", "known_error": "Those of linear gold(I) were 11 to 38% too small, and those of square-planar gold(III) up to 1.9 mm/s off, most of all where the measured one is near zero."}, "notes": ["Spin–orbit coupling is left out, which can move the gradients at and beside Au. In our tests it moved some heavy elements' by next to nothing, and Bi's in Bi₂Se₃ by over half.", "Where the asymmetry is near 1, the signs and Vzz's axis say little.", "The line was fitted to shifts from −1.47 to +2.45 mm/s, so one outside that range may be further off.", "The remaining notes are on the crystal's structure and ground state.", "With spin–orbit coupling a gap in r²SCAN is usually too narrow, so it needn't be nearer the real one than the gap without."], "caution": "The crystal's structure or ground state is in some doubt; see the notes after the results.", "values": {"sites": {"Au": {"isomer_shift_mm_per_s": null, "quadrupole_splitting_mm_per_s": -1.08, "Vzz_1e21_V_per_m2": -9.19, "asymmetry": 0.84, "Vzz_axis": "towards a neighbouring F"}}}, "structure": {"origin_choice": 2, "cell": {"a": 6.539, "c": 7.237}, "sites": [["Au", "8c", 0, 0, 0], ["F", "8e", 0, 0.25, 0.1745]], "relaxed_in": "r²SCAN", "starting_structure": "a calculated one from the Open Quantum Materials Database"}, "ground_state": {"method": "r²SCAN", "program": "dft", "energy_above_hull_meV_per_atom": 164, "magnetic_order": "none"}, "notes_on_the_results": {"notes": ["The parameters are for atoms at rest. Velocities are for the γ ray of 77.3 keV. The splitting has the sign of eQVzz, for the ground level's tabulated quadrupole moment Q of +547 mb (Stone, IAEA, INDC(NDS)-0833, 2021).", "At Au the isomer shift comes out as −2.04 mm/s.", "By Löwdin's projections in the DFT code, Au's d orbitals hold 9.59 electrons, and dxy + dx²−y² − (dxz + dyz)/2 − dz² is +0.33, with z along the axis of Vzz. These counts move charge from anions to cations, so they compare only between sites with like neighbours, and to about 0.03 electron. A positive imbalance makes Vzz more positive, but uneven p orbitals, which aren't counted, often outweigh it.", "The isomer shift is against a source in Pt, from the density at the nucleus by a straight line that is fitted to the measured shifts of 12 sites. It misses those by nearly a fifth of their range, so the shift isn't given as a value.", "The remaining notes are on the crystal's structure and ground state.", "Another structure of this formula, one from OQMD in space group Pnma, lies 134 meV per atom below the crystal.", "In our tests on compounds of Rh, Ir, Pd, Pt or Au with oxygen or a halogen, so narrow a gap in r²SCAN was typically 45 to 65% narrower than HSE06's, which may itself be too wide."]}, "run_times": {"this_property": ["r²SCAN single point with electric field gradients (8 atoms, 256 k-points): 18 s on 4 vCPUs (Intel Xeon).", "r²SCAN single point (8 atoms, 256 k-points): 16 s on 4 vCPUs (Intel Xeon).", "Together these used 2.3 vCPU-minutes."]}}